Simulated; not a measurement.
{"formula": "Y4CON2", "space_group": "I4/mmm", "property": "optical response and colour of a metal", "method": {"name": "r²SCAN", "program": "dft", "known_error": "In our tests on 21 metals, its reflectance near 633 nm missed the measured one by 4 percentage points in the median, but by 19 to 28 in copper, TiN and AuAl₂, and in an earlier test by 38 in VN."}, "notes": ["The spectrum is that of independent particles, without local fields or spin–orbit coupling. The free electrons' damping isn't calculated, but taken as 0.1 eV. The transitions between bands are smeared by 0.1 eV, and their lifetimes, which would smooth peaks and dips, are left out.", "A reflectance is a flat surface's at normal incidence, and the colour is that of its mirror reflection in daylight. They and ε are means over polarisations. The film is free-standing and has that mean ε, and the sunlight is AM1.5G. The sphere is far smaller than the wavelength, and a value for a range is a mean over photon energy."], "caution": "Some of these results are doubtful; see the notes after them.", "structure": {"cell": {"a": 4.918, "c": 9.883}, "sites": [["Y", "4c", 0, 0.5, 0], ["Y", "4e", 0, 0, 0.2465], ["C", "2a", 0, 0, 0], ["O", "2b", 0, 0, 0.5], ["N", "4d", 0, 0.5, 0.25]], "relaxed_in": "r²SCAN", "starting_structure": "a calculated one from the Alexandria database"}, "values": {"unscreened_plasma_energy_of_free_electrons_eV": null, "polarisation_of_plasmon_and_onset": "none, as they are those of the mean ε", "lowest_plasmon_eV": null, "interband_onset_eV": null, "reflectance_percent": {"450 nm": 26, "550 nm": 26, "633 nm": 26, "650 nm": 27}, "permittivity_at_633_nm": {"ε1": 6.4, "ε2": 5.3}, "interband_ε2": {"0.5 eV": 12, "0.75 eV": 7.9, "1 eV": 6.9, "1.25 eV": 6.5, "1.5 eV": 5.9, "2 eV": 5.3, "3 eV": 5.5, "5 eV": 4.5}, "colour_CIELAB": {"L*": 58, "a*": 0, "b*": 0, "C*": 1}, "sunlight_absorbed_by_an_opaque_piece_percent": 72, "daylight_through_a_10_nm_film_percent": 57, "width_of_hyperbolic_range_eV": 0.0, "absorption_of_a_small_sphere_in_water_um2_per_um3": {"400 to 700 nm": 12, "700 to 1350 nm": 5.9}, "mean_interband_ε2_from_800_to_2500_nm": 7.3}, "ground_state": {"method": "r²SCAN", "program": "dft", "energy_above_hull_meV_per_atom": 0, "magnetic_order": "none"}, "notes_on_the_results": {"notes": ["In this method it is a semimetal, whose few free carriers depend on how the Fermi level is smeared. Their plasma energy comes out about 0.8 eV (0.8 across c and 0.7 along c), which is too rough to count as a value, and the plasmon gets none either.", "The mean ε₂ of the transitions between bands is already over 1 at 0.3 eV, the lowest energy that is looked at, so no onset is given.", "The absorption of a small sphere of it in water has no strong, clear peak between 0.5 and 5 eV, but rises to 27 μm² per μm³ by 5 eV. The sphere's plasmon needs ε₁ near −3.5 and a small ε₂.", "The remaining notes are on the crystal's structure and ground state.", "The ground state's bands, in r²SCAN, touch or overlap only slightly, and that functional can close a real gap."]}, "run_times": {"this_property": ["r²SCAN single point with independent-particle optics (8 atoms, 600 k-points, 90 bands, k·p interpolation between the k-points): 37 s on 4 vCPUs (AMD EPYC)."]}}